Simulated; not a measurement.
{"formula": "Sr2AgSbO6", "space_group": "P2_1/c", "property": "Seebeck coefficient against doping and temperature", "of": {"carriers": "electrons"}, "method": {"name": "Boltzmann equation at a constant relaxation time, on r²SCAN's bands with spin–orbit coupling", "program": "The DFT code and BoltzTraP2 26.3.1", "known_error": "In our only tests with gaps over 1 eV in r²SCAN, on three oxides and TiCoSb, whose gaps reach 2.2 eV, it fell short of all 14 measured coefficients, typically by a third. Our checks add no k-points between the lines that a note describes, so a value can occasionally be off by several times what they show, above all where many bands cross near an edge, as in a supercell."}, "notes": ["Each mass is that of one parabolic band with as many electrons and the same conductivity or Seebeck coefficient. Those are of the electrons alone, and count the undoped crystal's own among them.", "While one sign of carrier conducts, the coefficient depends on how the relaxation time changes with energy, and not on its length. The second set of values has scattering in proportion to the density of states, which in doped crystals missed measurements by more, nearly always falling short, and sometimes had the wrong sign.", "Doping only moves the Fermi level in the static crystal's bands, which is crude at 10²¹ per cm³. Phonon drag and polarons are left out, and whether the crystal can be so doped or so heated isn't calculated.", "The remaining notes are on the crystal's structure and ground state.", "In our tests on oxides and fluorides of Cu or Ag that is beyond divalent, the gap in r²SCAN was typically 45 to 65% narrower than HSE06's, which may itself be too wide."], "caution": "Some of these results are doubtful; see the notes after them.", "values": {"net_doping_per_cm3": [1e+18, 1e+19, 1e+20, 1e+21], "seebeck_coefficient_microvolt_per_K": {"300 K": [-749, -551, -353, -157], "600 K": [-800, -602, -403, -204], "900 K": [-779, -623, -424, -224]}, "seebeck_coefficient_with_scattering_by_density_of_states_microvolt_per_K": {"300 K": [-748, -550, -353, -170], "600 K": [-825, -627, -428, -232], "900 K": [-811, -651, -453, -252]}, "seebeck_coefficient_by_axis_microvolt_per_K": {"best conducting": {"300 K": [-752, -554, -356, -160], "600 K": [-800, -602, -403, -203], "900 K": [-798, -621, -422, -220]}, "second": {"300 K": [-710, -511, -313, -117], "600 K": [-798, -600, -403, -216], "900 K": [-602, -663, -469, -278]}, "third": {"300 K": [-719, -521, -322, -120], "600 K": [-770, -572, -373, -172], "900 K": [null, -579, -390, -184]}}, "conductivity_over_relaxation_time_1e18_per_ohm_m_s": {"300 K": [0.009, 0.09, 0.89, 8.2], "600 K": [0.0076, 0.075, 0.75, 7.2], "900 K": [0.0072, 0.069, 0.68, 6.6]}, "conductivity_over_relaxation_time_by_axis_1e18_per_ohm_m_s": {"best conducting": {"300 K": [0.025, 0.25, 2.5, 23], "600 K": [0.021, 0.21, 2.1, 20], "900 K": [0.02, 0.19, 1.9, 19]}, "second": {"300 K": [0.0016, 0.016, 0.16, 1.2], "600 K": [0.0011, 0.011, 0.11, 0.99], "900 K": [0.0013, 0.011, 0.11, 1.1]}, "third": {"300 K": [0.00028, 0.0028, 0.028, 0.23], "600 K": [0.00018, 0.0018, 0.018, 0.16], "900 K": [0.00023, 0.0015, 0.014, 0.13]}}, "undoped_seebeck_coefficient_microvolt_per_K": {"900 K": -237}, "undoped_seebeck_coefficient_with_scattering_by_density_of_states_microvolt_per_K": {"900 K": -316}, "undoped_seebeck_coefficient_by_axis_microvolt_per_K": {"best conducting": {"900 K": -541}, "second": {"900 K": 637}, "third": {"900 K": 823}}, "undoped_conductivity_over_relaxation_time_1e18_per_ohm_m_s": {"900 K": 0.0021}, "undoped_conductivity_over_relaxation_time_by_axis_1e18_per_ohm_m_s": {"best conducting": {"900 K": 0.0048}, "second": {"900 K": 0.0012}, "third": {"900 K": 0.00042}}, "undoped_carriers_of_each_sign_per_cm3": {"900 K": 1.9e+17}, "fermi_level_above_the_conduction_band_bottom_eV": {"300 K": [-0.17, -0.11, -0.05, 0.02], "600 K": [-0.39, -0.27, -0.15, -0.02], "900 K": [-0.61, -0.43, -0.25, -0.06]}, "conductivity_mass_in_electron_masses": {"300 K": [3.1, 3.1, 3.2, 3.4], "600 K": [3.7, 3.7, 3.7, 3.9], "900 K": [4.1, 4.1, 4.1, 4.3]}, "seebeck_mass_in_electron_masses": {"300 K": [7.3, 7.3, 7.2, 6.5], "600 K": [5.4, 5.4, 5.3, 5.0], "900 K": [4.2, 4.2, 4.2, 3.9]}, "highest_power_factor_over_relaxation_time_1e10_W_per_m_K2_s": {"300 K": 21, "600 K": 30, "900 K": 33}, "doping_at_that_power_factor_per_cm3": {"300 K": 8e+20, "600 K": 1e+21, "900 K": 1e+21}, "seebeck_coefficient_at_that_power_factor_microvolt_per_K": {"300 K": -179, "600 K": -204, "900 K": -224}, "gap_of_these_bands_eV": 1.45}, "structure": {"cell": {"a": 5.26, "b": 5.475, "c": 10.874, "beta": 115.37}, "sites": [["Ag", "2a", 0, 0, 0], ["Sr", "4e", 0.2836, 0.0154, 0.7586], ["Sb", "2d", 0.5, 0, 0.5], ["O", "4e", 0.2238, 0.0053, 0.3114], ["O", "4e", 0.2971, 0.7414, 0.0672], ["O", "4e", 0.3227, 0.2351, 0.067]], "relaxed_in": "r²SCAN", "starting_structure": "a calculated one from the Alexandria database"}, "ground_state": {"method": "r²SCAN", "program": "dft", "energy_above_hull_meV_per_atom": 46, "magnetic_order": "none"}, "notes_on_the_results": {"notes": ["The undoped crystal's own electrons and holes change the coefficient by 10 μV/K or more up to 10¹⁸ per cm³ at 900 K, and the second set's often at heavier doping and lower temperature too. Those values hang on the gap, and on giving electrons and holes the same relaxation time. r²SCAN usually makes a gap too narrow.", "The bands have a gap of 1.45 eV, against a gap of 1.45 eV without spin–orbit coupling.", "Within 0.3 eV of their bottom, the conduction bands have minima at the zone-boundary point k = (0, 0.5, 0) (one valley, shared by 2 bands). Here k is in the reciprocal axes of the conventional cell. Valleys with a barrier of under 15 meV between them count as one. Where two bands cross, the interpolation can make the crossing look like a valley.", "The sums count the calculated bands' states within 1.2 eV of the band edges, with BoltzTraP2's limit on the Fermi function's argument (fd._FD_XMAX) set to 60. For the second set, our script finds the mean squared velocity at each energy in bins of 0.005 meV, on up to eight randomly shifted k-meshes.", "BoltzTraP2 interpolated the bands from 481 k-points that symmetry leaves distinct, and misses further points near the edges by about 2 meV. The crystal's lattice planes lie up to 9.8 Å apart, so each k-point near a band edge was put on a line of 12 across the zone, at right angles to those planes. As a check, the sums were repeated with lines of half as many, and with a Fourier series that is smoother from one line to the next, each time with other random shifts. That changes the given tables of Seebeck coefficients and conductivities by 4% or less, with a coefficient's size taken as at least 86 μV/K and at most 500. Any that it changes by over 5%, or doesn't give, is null, as is an axis's coefficient wherever its conductivity is. So is any mass or power factor that rests on one, or itself changes by over 10%, or whose best doping isn't settled.", "The undoped values hang on the gap, and the coefficient above all on the assumption that electrons and holes have the same relaxation time. At 300 and 600 K so few carriers cross the gap that they aren't given.", "The values without an axis are for grains of all orientations side by side. In so low a symmetry the axes are the conductivity's principal ones, which are found anew at each doping and temperature. It can conduct under 5% as well along the second and along the third as it does at best, so the coefficient there is of little use, and a few carriers of the other sign can set it.", "The highest power factor is sought among the dopings of 10¹⁷ to 10²¹ per cm³ that give the coefficient the carriers' own sign, and leave the Fermi level within 0.5 eV of the gap. At 600 and 900 K it is still rising at one of those limits."]}, "run_times": {"this_property": ["r²SCAN+SOC single point with band energies, 2 runs (20 atoms, 36 k-points): 61 s (bands at 48 k-points) and 2.1 min (bands at 162 k-points) on 16 vCPUs (Intel Xeon).", "r²SCAN+SOC single point with band energies, 2 runs (20 atoms, 36 k-points): 2.4 min (bands at 158 k-points) and 3.7 min (bands at 159 k-points) on 16 vCPUs (Intel Xeon).", "BoltzTraP2, band interpolation and Boltzmann transport, 3 runs (20 atoms, 20 bands): from 15 s (244 irreducible k-points) to 20 s (481 irreducible k-points) on 4 vCPUs (AMD EPYC), summing to 53 s.", "BoltzTraP2, band interpolation and search for valleys (20 atoms, 20 bands, 170 irreducible k-points): 3 s on 4 vCPUs (AMD EPYC).", "Together these used 2.5 vCPU-hours."]}}